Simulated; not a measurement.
{"formula": "LaCoRhAs2", "space_group": "P4/nmm", "property": "electric field gradients and quadrupole couplings", "method": {"name": "r²SCAN", "program": "dft", "known_error": "In our tests on 74 crystals, none a known magnet or with a U, 83 quadrupole couplings lay typically 10% from the measured ones, but small ones can be far off, and in four salts with nearly degenerate d orbitals Fe's Mössbauer splittings were mostly 1.6 to 3 times too large."}, "notes": ["The gradients are for atoms at rest. Vzz is the tensor's principal value of largest size. A coupling is the size of eQVzz/h, for the isotope's tabulated quadrupole moment Q (Stone, IAEA, INDC(NDS)-0833, 2021). A site's number counts its element's sites in the structure's order.", "The gradients are those of the magnetic state, whose order, uneven filling of the orbitals or slight distortion can give a site a gradient or an asymmetry that the structure's symmetry forbids. Where it makes a site's atoms differ, the largest is given. An NQR line leaves out the hyperfine field of that order, which would split it.", "The remaining notes are on the crystal's structure and ground state.", "r²SCAN puts the magnetic metals Cr, Fe and Co too low in energy beside many of their compounds, so one that has been made can seem unstable, most of all where that element is among its competing phases.", "r²SCAN can give a metal moments that are too large, or that the real one lacks, and can choose the wrong order."], "caution": "Some of these results are doubtful; see the notes after them.", "structure": {"origin_choice": 2, "cell": {"a": 4.304, "c": 9.689}, "sites": [["La", "2c", 0.25, 0.25, 0.2451], ["Co", "2a", 0.75, 0.25, 0], ["Rh", "2c", 0.25, 0.25, 0.6206], ["As", "2b", 0.75, 0.25, 0.5], ["As", "2c", 0.25, 0.25, 0.8813]], "relaxed_in": "r²SCAN", "starting_structure": "a calculated one from the Open Quantum Materials Database"}, "values": {"sites": {"La": {"Vzz_1e21_V_per_m2": 1.4, "asymmetry": 0.0, "isotope": "139La", "quadrupole_coupling_size_MHz": 6.95, "highest_NQR_line_MHz": 1.49}, "Co": {"Vzz_1e21_V_per_m2": -5.63, "asymmetry": 0.0, "isotope": "59Co", "quadrupole_coupling_size_MHz": 57.2, "highest_NQR_line_MHz": 12.3}, "Rh": {"Vzz_1e21_V_per_m2": -3.56, "asymmetry": 0.0}, "As1": {"Vzz_1e21_V_per_m2": -10.3, "asymmetry": 0.0, "Vzz_axis": "along c", "isotope": "75As", "quadrupole_coupling_size_MHz": 77.4, "highest_NQR_line_MHz": 38.7}, "As2": {"Vzz_1e21_V_per_m2": 1.83, "asymmetry": 0.0, "Vzz_axis": "along c (towards a neighbouring Rh)", "isotope": "75As", "quadrupole_coupling_size_MHz": 13.7, "highest_NQR_line_MHz": 6.87}}}, "ground_state": {"method": "r²SCAN", "program": "dft", "energy_above_hull_meV_per_atom": 82, "magnetic_order": "ferromagnetic", "kind_of_order_is_decided_in_this_method": false}, "notes_on_the_results": {"notes": ["By Löwdin's projections, As1's p orbital along the axis of Vzz holds 1.27 electrons, and the two across it 1.09 each on average; As2's p orbital along the axis of Vzz holds 1.25 electrons, and the two across it 1.28 each on average. These counts move charge from anions to cations, so they compare only between sites with like neighbours, and to about 0.03 electron. In our tests an imbalance of under 0.2 electron followed the gradient poorly.", "At La, Co and Rh, a coarser mesh of k-points may change the gradient by up to a quarter, or by 0.04 × 10²¹ V/m² where it is small.", "The remaining notes are on the crystal's structure and ground state.", "Another structure of this formula, one built by analogy with a form of LaNiRhAs₂, in space group P4/nmm too but with its atoms arranged differently, lies 52 meV per atom below the crystal.", "The magnetic order is undecided, since the lowest states are too close to rank with confidence."]}, "run_times": {"this_property": ["r²SCAN single point with electric field gradients, 2 runs (10 atoms, spin-polarised): 72 s (2,250 k-points) and 73 s (1,024 k-points) on 16 vCPUs.", "r²SCAN single point (10 atoms, 512 k-points, spin-polarised): 39 s on 16 vCPUs (Intel Xeon).", "Together these used 49 vCPU-minutes."]}}